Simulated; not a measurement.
{"formula": "CeTe2", "space_group": "P4/nmm", "property": "relaxed structure and formation energy", "method": {"name": "r²SCAN+rVV10", "program": "dft", "known_error": "On compounds with a large volume per atom in our tests, it missed measured formation enthalpies by 0.06 eV per atom and volumes by 1.7% on average."}, "notes": ["A learned potential took the relaxation's first steps, and DFT finished it. No distortion of lower symmetry was looked for, except any that an order of spins or orbitals brings, so the crystal may be unstable against one.", "The values with spin–orbit coupling rest on a further run, with no atom moved and the spins started along c. All the others leave it out.", "The hull is built from a list of measured and predicted phases of these elements, in the same method. Most of those were relaxed by a learned potential and then loosely by DFT, which in a few left the potential's cell as it was.", "The states at the Fermi level are averaged over about 0.1 eV.", "A label such as Te1 counts that element's sites, in the structure's order.", "The formation energy is relative to fcc Ce and trigonal Te.", "r²SCAN leaves the 4f electron of trivalent Ce at the Fermi level, which can make an insulator a metal. A partly filled 4f shell has several states in r²SCAN, and a calculation can end in one that is up to 0.1 eV per atom above the lowest.", "r²SCAN+rVV10 can give a metal moments that are too large, or that the real one lacks, and can choose the wrong order.", "The moment on Ce is the spin alone, without the orbital moment, which opposes the spin and is usually larger."], "caution": "Some of these results are doubtful; see the notes after them.", "values": {"formation_energy_eV_per_atom": -1.509, "energy_above_hull_meV_per_atom": 6, "cohesive_energy_eV_per_atom": 4.63, "band_gap_eV": 0.0, "states_at_fermi_level_per_eV_per_atom": 0.22, "unenhanced_sommerfeld_coefficient_mJ_per_K2_per_mol_of_atoms": 0.51, "density_g_per_cm3": 7.05, "volume_Å3_per_atom": 31.04, "magnetic_order": "antiferromagnetic", "kind_of_order_is_decided_in_this_method": false, "net_moment_μB_per_formula_unit": 0.0, "formation_energy_with_spin_orbit_eV_per_atom": -1.501, "band_gap_with_spin_orbit_eV": 0.0, "states_at_fermi_level_with_spin_orbit_per_eV_per_atom": 0.24, "dimensions_of_bonding": 3, "is_polar": false, "nearest_neighbours_Å": {"Te–Te": 3.19, "Ce–Te": 3.29}, "neighbours": {"Ce": "9 Te (1 at 3.29, 4 at 3.30 and 4 at 3.37 Å)", "Te1": "4 Te at 3.19 Å and 4 Ce at 3.37 Å", "Te2": "5 Ce (1 at 3.29 and 4 at 3.30 Å)"}, "lowest_mixture_of_other_formulas": [{"formula": "Ce10Te19", "space_group": "P4_2/n", "share_of_atoms": 0.879, "formation_energy_eV_per_atom": -1.563, "structure_is_from": "the Materials Project"}, {"formula": "CeTe3", "space_group": "Cmcm", "share_of_atoms": 0.121, "formation_energy_eV_per_atom": -1.173, "structure_is_from": "the Materials Project"}], "energy_above_that_mixture_meV_per_atom": 6}, "structure": {"origin_choice": 2, "cell": {"a": 4.512, "c": 9.147}, "sites": [["Ce", "2c", 0.25, 0.25, 0.2732], ["Te", "2a", 0.75, 0.25, 0], ["Te", "2c", 0.25, 0.25, 0.6331]], "relaxed_in": "r²SCAN+rVV10", "before_relaxation": {"source": "a calculated one from the Materials Project", "space_group": "P4/nmm", "origin_choice": 2, "cell": {"a": 4.506, "c": 9.061}, "sites": [["Ce", "2c", 0.25, 0.25, 0.2697], ["Te", "2a", 0.75, 0.25, 0], ["Te", "2c", 0.25, 0.25, 0.6292]]}}, "measured": ["The measured magnetic order is antiferromagnetic, in a down-up-up-down pattern along c, by neutron diffraction, at low temperature (quoted by Liu et al., arXiv:2210.07507, 2022).", "The measured Néel temperature is 4.3 K, by susceptibility and specific heat (quoted by Jung et al., Physical Review B, 2000).", "The measured direction of the moments is along c, below 4.3 K, by neutron diffraction, on a powder (Park et al., Physica B: Condensed Matter, 1997).", "A real order can be non-collinear, or repeat over a longer distance than any of the few arrangements that are calculated."], "notes_on_the_results": {"notes": ["Through its 9 Te, Ce shares faces with 4 Ce, edges with 8 Ce, and corners with 4 Ce.", "Another structure of this formula, one built by analogy in space group P4bm, lies 3 meV per atom below the crystal, which counts as a tie, and has nearly the same volume.", "The relaxed crystal is itself among the listed phases, one from the Materials Project, and the Materials Project or the COD lists a sample in its space group.", "The magnetic order is undecided, since the lowest states are too close to rank with confidence.", "A distortion to a lower symmetry strains the crystal by up to 0.8%, which is averaged out in the structure that is given. Before that averaging, Ce has 9 Te at 3.28 to 3.37 Å.", "Its electrons could fill whole bands, but these overlap the next by at least 0.99 eV."]}, "run_times": {"relaxation_and_ground_state": ["r²SCAN+rVV10 single point, 6 runs (6 atoms): from 25 s (75 k-points, spin-polarised) to 1.9 min (486 k-points, spin-polarised) on 4 vCPUs (AMD EPYC), summing to 6.0 min.", "r²SCAN+rVV10 single point, 9 runs (spin-polarised): from 28 s (12 atoms, 144 k-points, light settings) to 2.1 min (6 atoms, 486 k-points) on 16 vCPUs (AMD EPYC), summing to 7.9 min.", "r²SCAN+rVV10 relaxation, 8 runs (spin-polarised): from 61 s (6 atoms, 192 k-points, 6 steps) to 10 min (12 atoms, 240 k-points, 7 steps) on 16 vCPUs (AMD EPYC), summing to 28 min.", "r²SCAN+rVV10 single point with band energies (6 atoms, 486 k-points, bands at 213 k-points, spin-polarised): 2.6 min on 16 vCPUs (AMD EPYC).", "r²SCAN+rVV10 single point with density of states (6 atoms, 128 k-points, 1,024-point k-mesh for the density of states, spin-polarised): 72 s on 16 vCPUs (AMD EPYC).", "r²SCAN+rVV10+SOC single point with density of states (6 atoms, 128 k-points, 1,024-point k-mesh for the density of states): 3.7 min on 16 vCPUs (AMD EPYC).", "Together these used 12 vCPU-hours."]}}